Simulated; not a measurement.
{"formula": "CeAc2CrO6", "space_group": "Fm-3m", "property": "Bader charges", "method": {"name": "r²SCAN+U (U = 1 eV on Ce and 1 eV on Cr), with Bader's analysis of the density", "program": "our DFT code", "known_error": "In our tests on over 100 crystals, our DFT code's and VASP's mean charges of an element differed by 0.01 e in the median, and by about 0.3 e at most, in perchlorates, where our DFT code's match a calculation with all the electrons."}, "notes": ["A Bader charge is not an oxidation state: in a salt it's usually smaller, and in an alloy it also counts how the atoms share the space.", "Our own script averages the atoms' charges, and gives any maximum of the density on a bond between two like atoms of a non-metal or metalloid to those atoms.", "Electrons between the atoms, as in an electride, count as an atom's unless the density has a maximum there.", "The values leave out spin–orbit coupling.", "The remaining notes are on the crystal's structure and ground state.", "r²SCAN+U can choose the wrong magnetic order, or give one to a crystal that really has none."], "caution": "The crystal's structure or ground state is in some doubt; see the notes after the results.", "structure": {"cell": {"a": 8.399}, "sites": [["Ce", "4a", 0, 0, 0], ["Cr", "4b", 0.5, 0.5, 0.5], ["Ac", "8c", 0.25, 0.25, 0.25], ["O", "24e", 0.2681, 0, 0]], "relaxed_in": "r²SCAN+U (U = 1 eV on Ce and 1 eV on Cr)", "starting_structure": "a calculated one from the Alexandria database"}, "values": {"mean_charges_e": {"Ce": 1.98, "Cr": 1.87, "Ac": 2.24, "O": -1.39}, "mean_basin_volumes_Å3": {"Ce": 15.2, "Cr": 7.1, "Ac": 22.9, "O": 13.3}}, "ground_state": {"method": "r²SCAN+U", "program": "our DFT code", "energy_above_hull_meV_per_atom": 243, "magnetic_order": "antiferromagnetic"}, "notes_on_the_results": {"notes": ["The remaining notes are on the crystal's structure and ground state.", "The crystal comes out as a metal with its U, which suits insulators: a U favours moments, and an order of charges or orbitals that would open a gap can be missed."]}, "run_times": {"this_property": ["Our DFT code, r²SCAN+U single point with Bader charges (20 atoms, 432 k-points, spin-polarised): 1.9 min on 16 vCPUs (Intel Xeon)."]}}